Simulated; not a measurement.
{"material": "amorphous AlPrO₃ on GaN", "family": "amorphous insulators on GaN and silicon carbide", "design": {"channel": "GaN", "host": "Al", "guest": "Pr", "share": 0.5, "nitrogen": 0}, "what": "one cell of amorphous AlPrO₃", "formula": "Al21Pr21O63", "method": "Quenched from the melt with the learned potential PET-MAD, which also gave the vibrations, and relaxed with its cell in r²SCAN (our DFT code). The gap with vibrations is from one snapshot, so its difference from the gap at rest is noisy. A gap is at Γ. It passes over one filled level for every 20 anions, and up to as many empty ones that are spread over fewer than ten atoms. The optical permittivity is from r²SCAN in VASP.", "check_against_measurements": {"summary": "Barriers for holes were compared with 18 photoemission values from three groups, mostly of simple oxides on GaN. A change of insulator within one group's values was 0.63 eV off, against 1.03 eV for predicting no change, but among the metal oxides alone it was hardly better than predicting no change. Barriers for electrons failed the same check (1.6 eV off, no better than no change), and oxynitrides, the interface's own dipole and the other properties are unchecked.", "properties": {"barrier for holes": {"bar": "missed, with an error in a change of 0.63 eV, where 0.5 was allowed and predicting no change gives 1.03", "least_change_taken_as_resolved": "0.65 eV"}}, "failed": {"barrier for electrons": "an error in a change of 1.63 eV, against a bar of 0.50 and 1.60 for predicting no change"}}, "known_limit": "Against 12 measured cases on GaN and SiC, ten of this method's conduction edges were within about 0.8 eV, as often high as low. MgO's was about 3 eV too low, and that of an oxide of Al and Ti 1.5 eV too high. So a change in the barrier for electrons between insulators was no better than predicting none. Where our DFT code holds a lanthanide's 4f shell in the core, it uses pslibrary's PAW files with an added f projector. That projector was set by agreement with VASP, so a repeat in VASP isn't wholly independent.", "caveats": ["The learned potential treated Pr as La. DFT has Pr with its 4f shell in the core, so the edges leave out any 4f levels.", "By our own rule, a cell is partly crystallised if its cations' strongest Bragg peak is over half a perfect crystal's. Glassy ones have 0.15 to 0.4 of it, and some lie between.", "The hybrid's gaps of these glasses can miss those of real films by about 2 eV either way. Silica's is 9.9 eV against a measured 8.9 (Afanas'ev and Stesmans, 2000), and MgO's barriers on GaN are 2.3 eV for holes and 0.1 for electrons, against a measured 1.2 and 2.8 (Supardan and colleagues, 2019)."], "quench_ps": 13.8, "partly_crystallised": false, "density_g_cm3": 4.989, "optical_permittivity_zz": 3.512, "gap_ev": {"r2scan": 3.882, "hse06": 4.874, "dielectric_dependent_pbe0": 5.926, "dielectric_dependent_pbe0_with_vibrations": 5.882}, "cations": {"Al": {"anions_around": 4.286, "median_bond_angstrom": 1.78}, "Pr": {"anions_around": 7.143, "median_bond_angstrom": 2.47}}, "largest_force_left_ev_angstrom": 0.04, "structure_from_learned_potential": {"lattice_angstrom": [[11.551, 0.0, 0.0], [0.0, 11.551, 0.0], [0.0, 0.0, 11.551]], "sites_fractional": [["O", 0.5898, 0.9432, 0.5394], ["Al", 0.9603, 0.0316, 0.4814], ["Al", 0.253, 0.4517, 0.9588], ["Pr", 0.9563, 0.7233, 0.583], ["Al", 0.4858, 0.6134, 0.5376], ["O", 0.989, 0.6516, 0.1302], ["O", 0.2376, 0.8214, 0.8095], ["Al", 0.0733, 0.3272, 0.1089], ["O", 0.7769, 0.7456, 0.2155], ["O", 0.1584, 0.7067, 0.5663], ["Al", 0.815, 0.3607, 0.9788], ["O", 0.1203, 0.2379, 0.9758], ["O", 0.304, 0.1175, 0.1789], ["Al", 0.467, 0.03, 0.5511], ["O", 0.1298, 0.4607, 0.8638], ["O", 0.4257, 0.6647, 0.6666], ["O", 0.0367, 0.2023, 0.199], ["O", 0.2035, 0.4217, 0.1015], ["O", 0.315, 0.3396, 0.3081], ["Al", 0.0837, 0.8473, 0.8057], ["O", 0.9702, 0.3904, 0.0142], ["O", 0.4556, 0.3542, 0.6997], ["Al", 0.8761, 0.986, 0.7078], ["O", 0.3774, 0.0445, 0.4289], ["O", 0.6508, 0.382, 0.9338], ["O", 0.245, 0.2597, 0.5729], ["O", 0.9083, 0.2423, 0.5931], ["Pr", 0.5017, 0.6398, 0.2679], ["O", 0.5858, 0.2886, 0.3931], ["O", 0.6739, 0.5228, 0.3515], ["O", 0.3612, 0.8134, 0.346], ["Pr", 0.6481, 0.1274, 0.9379], ["Pr", 0.4173, 0.3407, 0.4933], ["Pr", 0.7233, 0.8633, 0.4104], ["O", 0.6814, 0.0314, 0.3157], ["O", 0.8107, 0.3239, 0.3078], ["O", 0.2542, 0.8636, 0.1183], ["O", 0.8613, 0.5895, 0.4607], ["Pr", 0.8266, 0.0917, 0.1843], ["O", 0.0082, 0.9067, 0.6861], ["Al", 0.6639, 0.3772, 0.3047], ["Pr", 0.7264, 0.1796, 0.4881], ["O", 0.6972, 0.2478, 0.7045], ["O", 0.5399, 0.1243, 0.1026], ["O", 0.8607, 0.7695, 0.9868], ["O", 0.0233, 0.4118, 0.2442], ["Pr", 0.1571, 0.041, 0.0541], ["Al", 0.0729, 0.2395, 0.5836], ["O", 0.0664, 0.3049, 0.4377], ["Pr", 0.2446, 0.8796, 0.4974], ["Pr", 0.9619, 0.5885, 0.9465], ["Al", 0.8674, 0.9122, 0.9247], ["O", 0.9554, 0.8822, 0.4286], ["O", 0.3265, 0.5755, 0.9017], ["Pr", 0.4624, 0.991, 0.2385], ["Pr", 0.2285, 0.6152, 0.721], ["O", 0.6061, 0.5298, 0.5905], ["Al", 0.6345, 0.4725, 0.0572], ["O", 0.8837, 0.3507, 0.8337], ["O", 0.7887, 0.8916, 0.7931], ["Pr", 0.2872, 0.2203, 0.7846], ["Pr", 0.6047, 0.8125, 0.703], ["O", 0.5111, 0.8127, 0.1474], ["O", 0.0893, 0.0863, 0.5369], ["O", 0.1554, 0.9705, 0.3314], ["Pr", 0.4076, 0.2796, 0.1243], ["Al", 0.9023, 0.7769, 0.1343], ["O", 0.1247, 0.7424, 0.3138], ["O", 0.3925, 0.5447, 0.44], ["Al", 0.8482, 0.2412, 0.7312], ["O", 0.831, 0.0074, 0.5644], ["O", 0.5791, 0.7024, 0.4493], ["Al", 0.0463, 0.8722, 0.3061], ["Al", 0.9651, 0.2805, 0.325], ["Pr", 0.5329, 0.5078, 0.8071], ["Al", 0.5486, 0.2328, 0.708], ["Al", 0.0406, 0.3264, 0.8724], ["Al", 0.2558, 0.7752, 0.243], ["O", 0.3102, 0.6396, 0.1893], ["O", 0.4727, 0.8701, 0.8743], ["O", 0.3769, 0.962, 0.6569], ["Pr", 0.2007, 0.4998, 0.2986], ["Al", 0.3496, 0.9357, 0.8059], ["O", 0.493, 0.1464, 0.8157], ["O", 0.7672, 0.9738, 0.0217], ["Pr", 0.8691, 0.5447, 0.2633], ["O", 0.9109, 0.1297, 0.3742], ["O", 0.0852, 0.2629, 0.7391], ["O", 0.5839, 0.396, 0.1767], ["O", 0.5462, 0.5947, 0.0518], ["Al", 0.7073, 0.6005, 0.4949], ["O", 0.3576, 0.3454, 0.9354], ["O", 0.7851, 0.5015, 0.0591], ["O", 0.8652, 0.1052, 0.7992], ["O", 0.5198, 0.1678, 0.5754], ["Pr", 0.6551, 0.7712, 0.0124], ["O", 0.0415, 0.6971, 0.7895], ["O", 0.2725, 0.0412, 0.8834], ["Pr", 0.3646, 0.7446, 0.0024], ["Pr", 0.2084, 0.1622, 0.3664], ["O", 0.7519, 0.7373, 0.5807], ["O", 0.9664, 0.9064, 0.1812], ["O", 0.7904, 0.2278, 0.0455], ["O", 0.639, 0.6714, 0.8395], ["O", 0.0205, 0.9247, 0.9214]]}, "structure_after_r2scan": {"lattice_angstrom": [[11.268, 0.122, 0.107], [0.122, 11.581, 0.011], [0.107, 0.011, 11.565]], "sites_fractional": [["O", 0.5864, 0.9368, 0.5446], ["Al", 0.9585, 0.0313, 0.4835], ["Al", 0.2628, 0.4483, 0.9551], ["Pr", 0.9627, 0.7219, 0.5841], ["Al", 0.4851, 0.608, 0.5333], ["O", 0.986, 0.655, 0.1328], ["O", 0.2356, 0.8175, 0.8152], ["Al", 0.0802, 0.3279, 0.1067], ["O", 0.7677, 0.7436, 0.2315], ["O", 0.1678, 0.7126, 0.5686], ["Al", 0.8165, 0.3637, 0.9806], ["O", 0.1297, 0.2406, 0.9716], ["O", 0.31, 0.1128, 0.1748], ["Al", 0.4657, 0.0308, 0.5531], ["O", 0.1378, 0.4608, 0.8594], ["O", 0.4289, 0.661, 0.666], ["O", 0.0447, 0.2006, 0.1952], ["O", 0.2112, 0.423, 0.099], ["O", 0.3168, 0.3319, 0.3076], ["Al", 0.0782, 0.8476, 0.8086], ["O", 0.975, 0.393, 0.0123], ["O", 0.446, 0.3522, 0.6974], ["Al", 0.8625, 0.9875, 0.7111], ["O", 0.3792, 0.0446, 0.4287], ["O", 0.6505, 0.3864, 0.9374], ["O", 0.2464, 0.2459, 0.5726], ["O", 0.9108, 0.2381, 0.5903], ["Pr", 0.5106, 0.6554, 0.265], ["O", 0.5824, 0.2903, 0.3873], ["O", 0.6758, 0.5253, 0.3514], ["O", 0.3644, 0.8128, 0.3421], ["Pr", 0.658, 0.1333, 0.9326], ["Pr", 0.4121, 0.3377, 0.4919], ["Pr", 0.7285, 0.864, 0.4175], ["O", 0.6722, 0.0325, 0.3239], ["O", 0.8104, 0.3233, 0.3057], ["O", 0.2339, 0.8545, 0.1142], ["O", 0.8709, 0.5867, 0.4604], ["Pr", 0.811, 0.0949, 0.1874], ["O", 0.9983, 0.9056, 0.6907], ["Al", 0.6602, 0.3825, 0.3027], ["Pr", 0.7283, 0.1867, 0.4866], ["O", 0.696, 0.2649, 0.6995], ["O", 0.5593, 0.1316, 0.1092], ["O", 0.8534, 0.7714, 0.9928], ["O", 0.028, 0.4095, 0.2432], ["Pr", 0.155, 0.0403, 0.0591], ["Al", 0.0792, 0.2325, 0.5821], ["O", 0.0691, 0.2979, 0.4352], ["Pr", 0.2428, 0.8847, 0.4962], ["Pr", 0.9584, 0.5905, 0.9508], ["Al", 0.8625, 0.9128, 0.9307], ["O", 0.9545, 0.8803, 0.4356], ["O", 0.34, 0.5697, 0.9006], ["Pr", 0.4727, 0.9956, 0.2401], ["Pr", 0.2314, 0.6209, 0.7288], ["O", 0.6099, 0.5263, 0.5882], ["Al", 0.6315, 0.4823, 0.0566], ["O", 0.8837, 0.3559, 0.833], ["O", 0.7734, 0.8986, 0.8035], ["Pr", 0.2876, 0.2157, 0.7917], ["Pr", 0.5945, 0.8009, 0.6955], ["O", 0.5052, 0.8225, 0.1382], ["O", 0.0942, 0.0764, 0.5337], ["O", 0.155, 0.9645, 0.3232], ["Pr", 0.4137, 0.279, 0.126], ["Al", 0.8898, 0.7777, 0.1413], ["O", 0.1208, 0.737, 0.3178], ["O", 0.39, 0.54, 0.4384], ["Al", 0.8501, 0.2477, 0.7292], ["O", 0.8238, 0.0109, 0.5661], ["O", 0.5802, 0.7032, 0.4528], ["Al", 0.0414, 0.8692, 0.3065], ["Al", 0.9682, 0.2778, 0.3219], ["Pr", 0.5413, 0.5022, 0.7986], ["Al", 0.547, 0.2336, 0.7042], ["Al", 0.0435, 0.3298, 0.8709], ["Al", 0.2528, 0.7767, 0.2444], ["O", 0.315, 0.6413, 0.19], ["O", 0.4735, 0.8609, 0.8704], ["O", 0.3693, 0.9617, 0.6571], ["Pr", 0.2081, 0.5017, 0.294], ["Al", 0.3473, 0.9313, 0.8067], ["O", 0.4974, 0.1415, 0.8101], ["O", 0.76, 0.977, 0.0272], ["Pr", 0.8713, 0.5436, 0.2642], ["O", 0.9109, 0.1264, 0.3718], ["O", 0.0822, 0.2593, 0.7386], ["O", 0.5771, 0.409, 0.1776], ["O", 0.547, 0.6089, 0.0522], ["Al", 0.7135, 0.6006, 0.4948], ["O", 0.3684, 0.338, 0.9364], ["O", 0.786, 0.5029, 0.0624], ["O", 0.8509, 0.1108, 0.7983], ["O", 0.5246, 0.1667, 0.5724], ["Pr", 0.6449, 0.7815, 0.9915], ["O", 0.0365, 0.6981, 0.7922], ["O", 0.2718, 0.0372, 0.8872], ["Pr", 0.3592, 0.7403, 0.005], ["Pr", 0.2104, 0.1569, 0.3609], ["O", 0.7557, 0.7343, 0.5822], ["O", 0.9511, 0.9075, 0.1892], ["O", 0.7987, 0.2295, 0.0428], ["O", 0.6514, 0.662, 0.832], ["O", 0.0169, 0.9276, 0.9252]]}, "run_times": ["r²SCAN and HSE06 on the channel's crystal in our DFT code (4 atoms): 11 s on 16 vCPUs (Intel Xeon).", "melt, quench and vibrations of the glass with PET-MAD, 6 runs (105 atoms): 2,364 to 2,852 s each on 4 vCPUs (AMD EPYC).", "r²SCAN relaxation of the glass in our DFT code, 6 runs (105 atoms): 169 to 544 s each on 16 vCPUs (AMD EPYC, Intel Xeon).", "levels of the glass in our DFT code, once with HSE06 and twice with dielectric-dependent PBE0, 6 runs (105 atoms): 219 to 388 s each on 16 vCPUs (AMD EPYC, Intel Xeon).", "melt and quench of the insulator on the channel with PET-MAD, 10 runs (287 atoms): 697 to 2,554 s each on 16 vCPUs (AMD EPYC, Intel Xeon).", "r²SCAN relaxation of the stack in our DFT code, 10 runs (377 atoms): 409 to 869 s each on 16 vCPUs (AMD EPYC)."]}